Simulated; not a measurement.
{"formula": "SrLaPdPt", "space_group": "Amm2", "property": "plasma frequency and Fermi velocity", "method": {"name": "r²SCAN", "program": "The DFT code and BoltzTraP2 26.3.1", "known_error": "In our tests on 28 metals, its plasma frequencies missed the measured ones by 13% in the median and were mostly too high, most of all in the magnets Fe and FeSn, at 1.7 and 2.6 times the measured."}, "notes": ["BoltzTraP2 interpolated the bands from 318 irreducible k-points. The sums over the Fermi surface are at 300 K, without spin–orbit coupling. The plasma frequency is Drude's, unscreened. All electrons are taken to have one mean free path λ, which isn't calculated. Correlations that make electrons heavier are left out."], "values": {"plasma_frequency_eV": 3.93, "rms_fermi_velocity_1e5_m_per_s": 5.2, "resistivity_times_mean_free_path_1e-16_ohm_m2": 17.5, "lowest_plasma_frequency_eV": 3.51, "highest_plasma_frequency_eV": 4.17, "resistivity_times_mean_free_path_along_best_axis_1e-16_ohm_m2": 16.1, "resistivity_times_mean_free_path_along_worst_axis_1e-16_ohm_m2": 21.1}, "structure": {"cell": {"a": 4.455, "b": 4.068, "c": 11.513}, "sites": [["Sr", "2a", 0, 0, 0], ["La", "2b", 0.5, 0, 0.2722], ["Pd", "2b", 0.5, 0, 0.5661], ["Pt", "2a", 0, 0, 0.7265]], "relaxed_in": "r²SCAN", "starting_structure": "a calculated one from the Alexandria database"}, "ground_state": {"method": "r²SCAN", "program": "dft", "energy_above_hull_meV_per_atom": 18, "magnetic_order": "none"}, "notes_on_the_results": {"notes": ["The plasma frequency is 4.17 eV along a, 4.07 along b and 3.51 along c, with a root mean square of 3.93. On their own k-mesh, these sums have 0.57 states per eV and atom at the Fermi level.", "The resistivity times λ is 16.1 × 10⁻¹⁶ Ω m² along a, 16.2 along b and 21.1 along c, with a harmonic mean of 17.5."]}, "run_times": {"this_property": ["r²SCAN single point with band energies, 3 runs (4 atoms, 480 k-points): from 19 s (bands at 132 k-points) to 37 s (bands at 320 k-points) on 4 vCPUs (AMD EPYC), summing to 77 s.", "BoltzTraP2, band interpolation and Boltzmann transport, 2 runs (4 atoms, 3 bands): 4 s (132 irreducible k-points) and 4 s (318 irreducible k-points) on 4 vCPUs (AMD EPYC).", "Together these used 5.7 vCPU-minutes."]}}